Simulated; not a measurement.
{"formula": "C12H10MgO5S", "space_group": "C2/c", "property": "surface energy and band edges", "of": {"face": "(1 1 -1)", "termination": "H (out of CH3), with H at 0.70 Å, half a plane of H at 0.93 Å, C at 1.06 Å, O at 1.40 Å, CO at 1.59 Å, CH2 (out of CH3) at 1.95 Å and MgH3 at 2.19 Å beneath it as cut"}, "method": {"name": "r²SCAN+rVV10 on a slab, with HSE06 for the band edges that are marked so", "program": "dft", "known_error": "In our tests on ten faces, ionisation energies were on average 0.4 eV off in HSE06 and 0.8 in r²SCAN, and up to 1.1 and 1.7 too low (MgO), and seven faces' affinities 0.3 and 0.4 eV off on average, and up to 0.9 and 1.2; the surface energy is untested."}, "notes": ["The band edges are the crystal's own, and leave out the face's states in the gap.", "Layers, chains or molecules can stay where the learned potential left them, with forces under the limit, so the outer atoms' moves are unsure.", "The cut isn't flat, but goes round some atoms.", "The slab is bare and stoichiometric. A learned potential (PET-OMat) chose its cut and starting positions, from which r²SCAN+rVV10 relaxed it, with its middle held. A reconstruction may have been missed.", "The remaining notes are on the crystal's structure and ground state.", "The gap in r²SCAN+rVV10 is typically 20 to 30% too narrow, by our tests."], "structure": {"cell": {"a": 12.557, "b": 18.567, "c": 5.943, "beta": 113.77}, "sites": [["Mg", "4e", 0, 0.0246, 0.25], ["H", "8f", 0.0173, 0.1642, 0.1398], ["H", "8f", 0.0685, 0.3651, 0.4327], ["H", "8f", 0.1364, 0.1075, 0.7157], ["H", "8f", 0.1946, 0.3123, 0.1996], ["H", "8f", 0.2361, 0.4464, 0.5176], ["C", "8f", 0.1206, 0.335, 0.8118], ["C", "8f", 0.1325, 0.3721, 0.6192], ["C", "8f", 0.1893, 0.0739, 0.0919], ["C", "8f", 0.2024, 0.1124, 0.9011], ["C", "8f", 0.2033, 0.3427, 0.0522], ["C", "8f", 0.2264, 0.4174, 0.6665], ["O", "4e", 0, 0.1319, 0.25], ["O", "8f", 0.0213, 0.2396, 0.9747], ["O", "8f", 0.0985, 0.0308, 0.0469], ["S", "4e", 0, 0.721, 0.25]], "relaxed_in": "r²SCAN+rVV10", "starting_structure": "a measured one from the Crystallography Open Database", "slab": {"atoms": 174, "thickness_A": 16.9, "surface_cell": {"a": 11.21, "b": 11.44, "gamma": 118.8}}}, "values": {"surface_energy_J_per_m2": 0.25, "ionisation_energy_eV": 5.19, "electron_affinity_eV": 1.74, "ionisation_energy_hse06_eV": 5.6, "electron_affinity_hse06_eV": 1.42, "gap_at_face_eV": 3.28, "filled_surface_states_above_valence_top_eV": 0.17, "tensile_surface_stress_averaged_over_directions_N_per_m": 0.2, "outer_atoms_move_out_from_slab_middle_A": {"H": 0.05}}, "ground_state": {"method": "r²SCAN+rVV10", "program": "dft", "energy_above_hull_meV_per_atom": 212, "magnetic_order": "none"}, "notes_on_the_results": {"notes": ["The cut breaks 1.8 Mg–O (2.05 Å) bonds per nm², besides 1.8 H···O (1.72 Å) hydrogen bonds, for the two new faces together."]}, "run_times": {"this_property": ["The learned potential PET-OMat, first guess at the structure, which DFT may not use (58 atoms): 27 s on 4 vCPUs (AMD EPYC).", "The learned potential PET-OMat, screening and relaxations of candidate slabs, 5 runs: from 9 s (at most 128 atoms) to 14 min (at most 200 atoms, 6 faces) on 16 vCPUs (AMD EPYC), summing to 36 min.", "r²SCAN+rVV10 single point, 14 runs: from 11 s (58 atoms, 20 k-points) to 66 s (290 atoms, 4 k-points, cell with vacuum) on 16 vCPUs (AMD EPYC), summing to 7.7 min.", "r²SCAN+rVV10 relaxation in a fixed cell, 6 runs (cell with vacuum): from 38 s (116 atoms, 6 k-points, 7 steps) to 4.6 min (290 atoms, 4 k-points, 12 steps) on 16 vCPUs (AMD EPYC), summing to 13 min.", "r²SCAN+rVV10 single point with band energies, 5 runs: from 11 s (58 atoms, 10 k-points, bands at 1 k-point) to 3.4 min (290 atoms, 4 k-points, bands at 14 k-points, cell with vacuum) on 16 vCPUs (AMD EPYC), summing to 7.8 min.", "HSE06 single point with band energies (58 atoms, 10 k-points, bands at 6 k-points): 28 s on 16 vCPUs (AMD EPYC).", "HSE06 single point, 3 runs (cell with vacuum): from 99 s (116 atoms, 4 k-points) to 2.1 min (116 atoms, 6 k-points) on 16 vCPUs (AMD EPYC), summing to 5.7 min.", "Together these used 19 vCPU-hours.", "These runs were for 3 cuts of its faces together."]}}